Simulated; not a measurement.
{"formula": "BaCoCr2O8", "space_group": "C2/m", "property": "electronic permittivity and Born charges", "method": {"name": "HSE06 perturbation theory, with the ions held, on the structure from r²SCAN+U (U = 2.3 eV on Co and 1 eV on Cr), in its magnetic order", "program": "dft", "known_error": "In our tests of HSE06 on 15 magnetic insulators, beside four in which it gave no value or didn't finish, the electronic permittivity was typically 6% from the measured one, and no crystal's mean error was much over 10%, except in two compounds of Eu, whose values were 20 and 51% too high."}, "notes": ["The indices and the reflectance, at normal incidence, hold well below the gap and above the vibrations, and the polarisability is by Clausius and Mossotti's relation. A single permittivity is a mean over directions, and the single index and the reflectance follow from the mean electronic permittivity. The principal indices are listed lowest first, and the birefringence is their spread.", "Tensors have x along a and y in the plane of a and b, and a Born tensor is that of the atom at its site's listed position, with a row for each direction of the field. An element's sites are numbered in the structure's order.", "The remaining notes are on the crystal's structure and ground state.", "In our tests on oxides, the gap in r²SCAN with a U missed measured ones by 0.5 eV on average, and was about as often too wide as too narrow.", "r²SCAN+U can choose the wrong magnetic order, or give one to a crystal that really has none.", "With a U, an order of the d orbitals can distort a crystal far more than it really does."], "caution": "Some of these results are doubtful; see the notes after them.", "structure": {"cell": {"a": 9.372, "b": 5.47, "c": 7.195, "beta": 90.48}, "sites": [["Ba", "2a", 0, 0, 0], ["Co", "2c", 0, 0, 0.5], ["Cr", "4i", 0.3352, 0, 0.2502], ["O", "4i", 0.1702, 0, 0.324], ["O", "4i", 0.3311, 0, 0.0237], ["O", "8j", 0.0802, 0.2526, 0.6807]], "relaxed_in": "r²SCAN+U (U = 2.3 eV on Co and 1 eV on Cr)", "starting_structure": "a calculated one from the Alexandria database"}, "values": {"electronic_permittivity": 3.6, "refractive_index": 1.9, "principal_refractive_indices": [1.805, 1.939, 1.943], "birefringence": 0.138, "reflectance_below_the_gap": 0.096, "electronic_polarisability_Å3_per_formula_unit": 20.4, "electronic_permittivity_tensor": [[3.76, 0, 0], [0, 3.78, 0], [0, 0, 3.26]], "born_charges_e": [{"site": "Ba", "mean": 2.8, "tensor": [[2.88, 0, -0.03], [0, 2.88, 0], [0.02, 0, 2.64]]}, {"site": "Co", "mean": 2.93, "tensor": [[3.0, 0, 0.15], [0, 3.19, 0], [0.06, 0, 2.6]]}, {"site": "Cr", "mean": 3.53, "tensor": [[3.8, 0, 0.06], [0, 3.86, 0], [0.02, 0, 2.95]]}, {"site": "O1", "mean": -1.65, "tensor": [[-3.35, 0, 0.71], [0, -0.58, 0], [0.55, 0, -1.01]]}, {"site": "O2", "mean": -1.32, "tensor": [[-0.73, 0, -0.06], [0, -0.71, 0], [-0.05, 0, -2.53]]}, {"site": "O3", "mean": -1.71, "tensor": [[-1.33, -1.27, -0.38], [-1.22, -2.8, -0.63], [-0.28, -0.5, -1.01]]}]}, "ground_state": {"method": "r²SCAN+U", "program": "dft", "energy_above_hull_meV_per_atom": 13, "magnetic_order": "ferromagnetic", "kind_of_order_is_decided_in_this_method": false}, "notes_on_the_results": {"notes": ["The structure's stability wasn't tested in HSE06. In r²SCAN+U a vibration at Γ is imaginary, at 37i cm⁻¹.", "The remaining notes are on the crystal's structure and ground state.", "The crystal's structure is within 0.1 Å of space group P-3m1.", "The crystal's relaxation began in space group P-3m1 with 12 atoms in the primitive cell, and didn't keep that symmetry.", "The magnetic order is undecided, since the lowest states are too close to rank with confidence.", "The gap depends on the order: in r²SCAN+U and on the same k-points, another state, with opposed spins and no net moment, has a gap that is 0.08 eV wider."]}, "run_times": {"this_property": ["HSE06 single point (12 atoms, 24 k-points, spin-polarised): 2.5 min on 16 vCPUs (AMD EPYC).", "HSE06 DFPT permittivity and Born charges with their ground state (12 atoms, 24 k-points, further k-points of its own for the field's response, spin-polarised): 4.5 min on 16 vCPUs (AMD EPYC).", "Together these used 1.9 vCPU-hours."]}}